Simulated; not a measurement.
{"formula": "Y4RuCu2Zn", "space_group": "R-3m", "property": "electric field gradients and quadrupole couplings", "method": {"name": "r²SCAN", "program": "dft", "known_error": "In our tests on 74 crystals, 83 quadrupole couplings of various elements lay typically 10% from the measured ones, and within 25% four times in five, though small ones can be far off."}, "notes": ["The gradients are for atoms at rest. Vzz is the tensor's principal value of largest size. A coupling is the size of eQVzz/h, for the isotope's tabulated quadrupole moment Q (Stone, IAEA, INDC(NDS)-0833, 2021). A site's number counts its element's sites in the structure's order."], "caution": "Some of these results are doubtful; see the notes after them.", "values": {"sites": {"Y1": {"Vzz_1e21_V_per_m2": -1.87, "asymmetry": 0.0}, "Y2": {"Vzz_1e21_V_per_m2": 1.53, "asymmetry": 0.0}, "Ru": {"Vzz_1e21_V_per_m2": 2.15, "asymmetry": 0.0, "isotope": "101Ru", "quadrupole_coupling_size_MHz": 23.9, "highest_NQR_line_MHz": 7.17}, "Cu": {"Vzz_1e21_V_per_m2": -0.24, "asymmetry": 0.0, "Vzz_axis": "along c (towards a neighbouring Y)", "isotope": "63Cu", "quadrupole_coupling_size_MHz": 1.26, "highest_NQR_line_MHz": 0.631}, "Zn": {"Vzz_1e21_V_per_m2": -0.75, "asymmetry": 0.0, "isotope": "67Zn", "quadrupole_coupling_size_MHz": 2.21, "highest_NQR_line_MHz": 0.662}}}, "structure": {"cell": {"a": 4.917, "c": 23.98}, "sites": [["Y", "6c", 0, 0, 0.1205], ["Y", "6c", 0, 0, 0.3712], ["Ru", "3a", 0, 0, 0], ["Cu", "6c", 0, 0, 0.2476], ["Zn", "3b", 0, 0, 0.5]], "relaxed_in": "r²SCAN", "starting_structure": "a calculated one from the Alexandria database"}, "ground_state": {"method": "r²SCAN", "program": "dft", "energy_above_hull_meV_per_atom": 10, "magnetic_order": "none"}, "notes_on_the_results": {"notes": ["At Cu, a coarser mesh of k-points changes the gradient by 9%.", "By Löwdin's projections, Cu's d orbitals hold 9.71 electrons, and dxy + dx²−y² − (dxz + dyz)/2 − dz² is 0.00, with z along the axis of Vzz. These counts move charge from anions to cations, so they compare only between sites with like neighbours, and to about 0.03 electron. A positive imbalance makes Vzz more positive, but uneven p orbitals, which aren't counted, often outweigh it.", "At Y1, Y2, Ru and Zn, a coarser mesh of k-points may change the gradient by up to a quarter, or by 0.04 × 10²¹ V/m² where it is small."]}, "run_times": {"this_property": ["r²SCAN single point with electric field gradients, 2 runs (8 atoms): 8 s (1,323 k-points) and 22 s (2,704 k-points) on 16 vCPUs (AMD EPYC).", "r²SCAN single point (8 atoms, 500 k-points): 19 s on 4 vCPUs (AMD EPYC).", "Together these used 9.3 vCPU-minutes."]}}